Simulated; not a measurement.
{"step": "W(CH3)2* → W(CH2)(CH3)* + H*", "face": "tetragonal WSi₂(112)", "about": "Part of a network of reactions for the thermal atomic layer deposition of WSi2 on itself. The slab was cut from the crystal at rev-vdW-DF2's lattice (a = 3.226, c = 7.858 Å), and is 8.4 Å thick, with its lowest 57% of atoms held and Si outermost. In rev-vdW-DF2 it had the lowest surface energy of 19 endings of 9 low-index faces that aren't polar, each in its smallest cell, at chemical potentials midway between those of the film's equilibria with its two neighbouring solids. In rev-vdW-DF2's tests of this slab with Cl, CO and an adatom, a finer k-mesh than the energies' moved an energy of adsorption by up to 0.005 eV (0.3%), a wider cell (where the site was the same) by 0.04 eV (2.4%), and more held layers by 0.09 eV (5.5%), where the percentages are of those energies' mean size. Its outer atoms shift off their symmetric places, in patterns that lie within 0.02 eV a cell of one another. The film is taken to be this form of the crystal, though it may grow in another, or be amorphous.", "method": "Plane-wave PAW DFT in our DFT code. rev-vdW-DF2 made the structures and vibrations, from starts that learned potentials proposed, and r²SCAN+rVV10, optB88-vdW and RPBE are single points on those structures. optB88-vdW is close kin to rev-vdW-DF2, so their agreement shows little, and RPBE has no dispersion, so it binds large fragments too weakly. A star marks what is adsorbed. Each fragment is alone in its cell on a clean face, where a film that grows is crowded and rough. Energies are electronic, with no zero-point energy unless they say so. The slab is W24Si60, with its lowest 48 atoms held, in a cell of 1.24 nm² by 25 Å, with a dipole correction. Its k-mesh is 2×2 shifted for structures and 3×3 for energies, which are extrapolated from a Gaussian smearing of 0.2 eV. Each energy had a search for lower electronic states. rev-vdW-DF2's also tested for a magnet, and the other methods have spin only where it found one. Wavenumbers are with the slab held still, so by the reduced mass the stretch of a bond to one of its atoms is too low, by up to about half where that atom is much the lighter. Reactants and products are each at their lowest found, and apart, from runs that aren't among those timed here. Atoms count as bonded within 1.22 times the sum of their covalent radii plus 0.1 Å, and hollows of different stacking aren't told apart.", "search": "The learned potential PET-MAD began 18 scans and 40 guesses with the bonds half made, and refined the lowest, which it also tried at 24 other places. Another learned potential climbed from 32 copies of the lowest tops. DFT tried 1 of the lowest paths, and a lower one may exist. Moves between sites and conformers are taken to be faster than the step. One calculator jumped between all these structures, which is the likely cause of any warning on its trajectory's energy.", "known_errors": ["Against 15 barriers of small molecules on Ru, Rh, Ir and NiAl, derived from measurements (three are those of functionals that match molecular beams, one of them RPBE), the mean absolute error was 0.41 eV (46% of the mean size) in rev-vdW-DF2, 0.50 (55%) in r²SCAN+rVV10, 0.35 (39%) in optB88-vdW and 0.16 (18%) in RPBE. On average rev-vdW-DF2 put the 7 from the gas 0.56 eV (77%) too low, the 5 splittings on the surface 0.29 eV (31%) too low and the 3 recombinations 0.28 eV (22%) too high. In rev-vdW-DF2, 29 differences between them of over 0.2 eV (0.87 on average) were 58% off, and 86% had the right sign. So rev-vdW-DF2 missed our pass mark (0.2 eV and 25%, with differences under 50% off and 85% right in sign). RPBE met it. Trends between faces are barely tested. No measured case had a halogen, a precursor or a large ligand, or was on Mo or a silicide.", "In all 26 whole reactions that were checked against tabulated enthalpies (of metal halides, carbonyls and RuO₄), all four methods put the way from the gaseous precursor to the film too far uphill, by a mean 1.6 to 1.9 eV a molecule (47% to 57% of the mean size). Their spread doesn't show this error, and how it's shared among the steps is unknown.", "A random 162 steps were searched again on PET-MAD alone, about three times as hard and from another seed. In rev-vdW-DF2 its top was over 0.1 eV lower (about 14% of a typical barrier) in 24, and that much higher in 11. Only 10 of the lower ones were converged saddles that lead to the products, and those were at most 0.5 eV lower.", "As a test of the program alone, VASP made r²SCAN+rVV10 single points on the same structures for 1099 steps of smaller fragments without spin. Its barriers differed from our DFT code's by a mean 0.004 eV (0.6% of their mean size), and by at most 0.03."], "outcome": "The top is a saddle that was converged on DFT's forces, with a negative curvature along its mode. DFT relaxations from its two sides gave the structures before and after it. Those could stop at 0.05 eV/Å, so either may be a shelf and no true minimum.", "top_above_the_reactants_eV": {"rev-vdW-DF2": 0.65, "r²SCAN+rVV10": 0.73, "optB88-vdW": 0.65, "RPBE": 0.66, "range": "0.08 eV, 12% of their mean size (0.08 eV without RPBE)"}, "reaction_energy_eV": {"rev-vdW-DF2": -0.29, "r²SCAN+rVV10": -0.32, "optB88-vdW": -0.35, "RPBE": -0.33, "range": "0.06 eV, 19% of their mean size (0.06 eV without RPBE)", "signs": "agree"}, "rates": {"about": "By transition-state theory, at kT/h over the highest in free energy of the top and the two sides, with no tunnelling, diffusion or count of equivalent paths. Where two fragments meet, a constant is per site, and is to be multiplied by both coverages. The adsorbate's atoms vibrate harmonically on a rigid slab, with imaginary modes and those under 50 cm⁻¹ raised to that, which understates the entropy of what is loosely bound.", "°C": [200, 300, 400], "forward": {"rev-vdW-DF2_zero_point_change_to_the_top_eV": -0.11, "rev-vdW-DF2_prefactor_over_the_top_at_300_°C_per_s": "7.1e+12", "log10_rate_constant_per_s": {"rev-vdW-DF2": [7.1, 8.2, 8.9], "r²SCAN+rVV10": [6.2, 7.4, 8.2], "optB88-vdW": [7.1, 8.1, 8.9], "RPBE": [6.9, 8.0, 8.8], "range": [0.9, 0.8, 0.7], "range_without_RPBE": [0.9, 0.8, 0.7]}}, "backward": {"rev-vdW-DF2_zero_point_change_to_the_top_eV": -0.01, "rev-vdW-DF2_prefactor_over_the_top_at_300_°C_per_s": "4.6e+12", "log10_rate_constant_per_s": {"rev-vdW-DF2": [2.7, 4.5, 5.7], "r²SCAN+rVV10": [1.5, 3.5, 4.8], "optB88-vdW": [2.1, 3.9, 5.2], "RPBE": [2.1, 4.0, 5.3], "range": [1.2, 1.0, 0.9], "range_without_RPBE": [1.2, 1.0, 0.9]}}}, "in_rev-vdW-DF2": {"apart": {"W(CH3)2*": "W to 5 Si and 2 W; C to 1 Si (×2)", "W(CH2)(CH3)*": "W to 5 Si and 2 W; C to 1 Si", "H*": "H to 1 Si"}, "along_the_path": {"before": {"eV_against_the_top_on_the_structures_mesh": -0.64, "parting_C2–H5_Å": 1.15, "bonded": "W to 5 Si and 2 W; C to 1 Si (×2)"}, "top": {"eV_against_the_top_on_the_structures_mesh": 0.0, "parting_C2–H5_Å": 1.8, "bonded": "W to 5 Si and 2 W; C to 1 Si (×2)"}, "after": {"eV_against_the_top_on_the_structures_mesh": -0.43, "parting_C2–H5_Å": 2.91, "bonded": "W to 5 Si and 2 W; C to 1 Si (×2); H to 1 Si"}}, "at_the_top": {"bonds_to_the_slab_Å": {"W1–Si(s)": [2.45, 2.48, 2.54, 2.58, 2.6], "W1–W(s)": [3.13, 3.22], "C2–Si(s)": [1.83], "C6–Si(s)": [1.92]}, "own_bonds_Å": {"W1–C2": 2.41, "C2–H3": 1.09, "C2–H4": 1.1, "W1–H5": 1.76, "W1–C6": 2.65, "C6–H7": 1.1, "C6–H8": 1.1, "W1–H9": 2.15, "C6–H9": 1.15}, "bader_charge_e": -1.33, "bader_charges_e": {"W1": 0.41, "C2": -0.92, "H3": 0.04, "H4": 0.03, "H5": -0.23, "C6": -0.71, "H7": 0.04, "H8": 0.05, "H9": -0.02}, "work_function_eV": {"clean": 4.63, "with_it": 4.28}, "d_band_centre_of_the_bonded_atoms_when_clean_eV": -0.31, "largest_move_of_a_slab_atom_Å": 0.3, "wavenumbers_cm-1": "664i 116 119 127 142 157 186 307 329 482 527 626 678 696 727 812 955 1270 1314 1338 1424 1792 2472 2964 2980 3038 3065", "structure_Å": "W1 0.00 0.00 0.69; C2 0.78 -1.93 1.92; H3 1.73 -1.87 2.45; H4 -0.03 -2.30 2.57; H5 0.73 -0.17 2.28; C6 -2.14 0.76 2.05; H7 -2.74 -0.01 2.55; H8 -2.39 1.77 2.43; H9 -1.07 0.62 2.45; Si(s) 0.04 -0.07 -1.84; W(s) -0.78 2.36 -1.20; W(s) 2.46 -0.86 -1.20; Si(s) 1.61 1.51 -0.37; Si(s) -1.57 -1.67 -0.49; Si(s) -2.31 0.72 0.14; Si(s) 0.83 -2.40 0.15"}}, "run_times": ["a search for a fragment's poses with the learned potential PET-MAD (93 atoms): 675 s on 16 vCPUs (AMD EPYC).", "a search for a step's saddles with the learned potential PET-MAD (93 atoms): 2,240 s on 16 vCPUs (AMD EPYC).", "rev-vdW-DF2 search for a saddle and its ends in our DFT code, with the learned potential PET-MAD choosing the steps (93 atoms): 482 s on 16 vCPUs (AMD EPYC).", "rev-vdW-DF2 relaxation of a slab in our DFT code (84 atoms): 26 s on 16 vCPUs (AMD EPYC).", "rev-vdW-DF2 single point on a slab in our DFT code, with a search for lower electronic states, 3 runs (84 to 93 atoms): 16 to 303 s each on 16 vCPUs (AMD EPYC).", "r²SCAN+rVV10 single point on a slab in our DFT code, with a search for lower electronic states, 2 runs (84 to 93 atoms): 82 to 167 s each on 16 vCPUs (AMD EPYC).", "optB88-vdW single point on a slab in our DFT code, with a search for lower electronic states, 2 runs (84 to 93 atoms): 29 to 57 s each on 16 vCPUs (AMD EPYC).", "RPBE single point on a slab in our DFT code, with a search for lower electronic states, 2 runs (84 to 93 atoms): 19 to 48 s each on 16 vCPUs (AMD EPYC, Intel Xeon).", "searches for saddles and their ends with a learned potential, and not DFT (93 atoms): 23 s on one shared H100.", "rev-vdW-DF2 force constants of an adsorbate by finite differences in our DFT code, 2 runs (93 atoms): 460 to 473 s each on 16 vCPUs (AMD EPYC)."]}